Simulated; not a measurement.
{"property": "XPS core-level shifts at a defect", "host": "wurtzite ZnO", "formula": "ZnO", "space_group": "P6_3mc", "defect": "Ag on a site of Zn next to a vacancy of Zn", "symbol": "Ag_Zn–v_Zn(-1)", "charge": -1, "method": "Every value is calculated by DFT, and not measured, in the plane-wave PAW program VASP 6.6.1. The cell has 140 sites, on a lattice from r²SCAN in our DFT code, with one mean-value k-point, a cutoff of 410 eV, a finer grid for the density than usual and the PAW files Ag, O and Zn. The start is the lowest state of this charge in an earlier search of many sites, shapes and spins, in r²SCAN and HSE06. Its relaxation is in the meta-GGA r²SCAN, as a closed shell. That state's bonds, charges and core levels are used to choose at most three atoms, within 5.5 Å of the defect. On that structure, r²SCAN, the screened hybrid HSE06 and the GGA PBEsol give each one's binding energy as the difference of two total energies (ΔSCF), without and with a whole core hole. Its electron leaves the cell, the valence electrons relax, and the atoms and the other core electrons are held. The hole has no spin, and there is no spin–orbit coupling. Such an energy holds a constant of the PAW file, so only its shift is given, from a reference in the same supercell. Our own code aligns each cell with the perfect one by its far atoms' core levels, and takes out the potential of a charged defect's images, as Kumagai and Oba's point charges (Phys. Rev. B 89, 195205) in the crystal's calculated static permittivity. Bader charges are from critic2, with the smooth valence density summed in the whole density's basins, so they can differ from all-electron ones. The warm-ups start from neutral atoms' density, which in a charged cell draws a harmless warning from VASP's mixer (BRMIX).", "definitions": "A positive shift is to a higher binding energy. It's that between two peaks of one sample, with one Fermi level, in the limit of few defects. A defect that moves the Fermi level also moves all the peaks together, which isn't counted. A charged defect's own potential is counted, with no screening by free carriers or by a nearby defect of the other sign. The initial-state part is from the Kohn–Sham core level in the ground state, and the screening part is the rest, which is negative where the electrons screen the hole better than at the reference. The final state is the one that an SCF with a closed shell reached, and there are no satellites, widths or intensities. Few atoms lie beside a dilute defect, so a shift doesn't show that its peak could be seen. A small v is a vacancy.", "lab_check": "This method missed its lab check, whose mark was a mean miss of 25%. On 36 shifts of a host's atom with one or two known bonds changed, r²SCAN's mean miss was 0.63 eV, or 56% of the measured shifts' mean size (59% in HSE06 and 52% in PBEsol). Of the 34 that were measured at 0.3 eV or more, it gave 33 the right sign and 1 almost no shift, but it gave the smaller shift of Si–H in silicon the wrong sign. All are lines of O, C, Si, Ge or As, so no metal's line was checked, and none was measured at a lone defect in a bulk crystal. They are of the same bond at a surface, at an interface or in a film, where its strain, screening and charge differ. Our shift was too large in 13 of the 14 where our defect was charged (mostly O–H), and too small in 15 of the 22 where it was neutral. On 6 shifts between two forms of a guest, mostly in heavily doped or implanted samples, r²SCAN's mean miss was 2.55 eV (89%), with every sign right. Most of that miss is from two shifts in SiO₂ between forms of opposite charge, which it made about 2.5 times too large.", "known_error": "In our tests in r²SCAN, a cell about twice as large moved 35 shifts at 16 charged defects by a mean 0.02 eV (1.5% of their mean size) and at most 0.08, and 12 shifts at 6 neutral ones by a mean 0.04 eV (6%) and at most 0.15, at a deep defect in silicon. A cutoff of 600 eV with harder PAW files for the light elements moved 20 shifts by a mean 0.01 eV (0.7%). Like atoms' core levels in the perfect cells differ by up to 0.04 eV, and mostly by under 0.01, so a shift of under 0.1 eV means little. Searching 61 defects again, with three times the random moves, found a lower state at 7 of their 183 stable charges (4%).", "lines": [{"line": "Ag 3d", "atom": "Ag1", "which": "the defect's own Ag", "neighbours_in_r²SCAN": "4 O at 1.93 to 2.37 Å", "Bader_charge_in_r²SCAN_e": 1.02, "against": "the line of Ag_Zn(-1) in the same crystal", "no_value": {"r²SCAN": "With the core hole, a level was partly filled."}}, {"line": "O 1s", "atom": "O2", "which": "the O whose bonds the defect changes most, or one of several such, which is on or near a site of its own, 1.9 Å from the nearest part of the defect", "neighbours_in_r²SCAN": "2 Zn at 1.90 Å and 1 Ag at 1.93 Å", "Bader_charge_in_r²SCAN_e": -1.04, "against": "the line of O in the perfect crystal", "no_value": {"r²SCAN": "With the core hole, the far atoms feel about half of the usual charge or less, by a rough test of ours. So unless a filled defect level is only polarised, the valence band may have given the defect much of an electron, leaving a hole spread over the cell, whose energy this cell can't give."}}, {"line": "O 1s", "atom": "O6", "which": "of the O at and around the defect, the one with the largest initial-state shift, which is on or near a site of its own, 2.2 Å from the nearest part of the defect", "neighbours_in_r²SCAN": "3 Zn at 1.88 to 1.89 Å", "Bader_charge_in_r²SCAN_e": -1.24, "against": "the line of O in the perfect crystal", "shift_eV": {"r²SCAN": -1.49, "HSE06": -1.55, "PBEsol": -1.43}, "agreement_between_methods": "The three methods agree on the sign. They span 0.12 eV, or 8% of their mean size.", "parts_in_r²SCAN_eV": {"initial_state": -1.51, "screening": 0.02}, "alignment_and_images_included_in_r²SCAN_eV": -0.34, "reference_sites_in_r²SCAN": [{"neighbours": "4 Zn at 1.97 to 1.98 Å", "Bader_charge_e": -1.27}]}], "structure_in_r²SCAN": {"shape": "One Ag lies 0.75 Å from a 4-fold site of Zn, with 4 O at 1.93 to 2.37 Å. A 4-fold site of Zn is empty, 2.49 Å from the Ag.", "largest_force_eV_per_Å": 0.02, "triplet_above_the_closed_shell_at_this_structure_and_k_point_eV": 0.33, "nearest_and_most_shifted_atoms": {"columns": "atom, x, y and z (Å from the defect's middle), Bader charge (e), and initial-state shift (eV; Ag 3d, O 1s and Zn 2p) from its own site in the perfect crystal, or for one of the defect's own atoms from its reference", "rows": ["Ag1 0.003 -0.655 -1.056 +1.02 +3.76", "O2 -0.004 -1.742 0.534 -1.04 -0.28", "O3 0.002 0.872 -2.363 -1.14 +0.15", "O4 -1.686 1.571 0.313 -1.21 -1.05", "O5 1.684 1.575 0.317 -1.21 -1.05", "O6 0.000 0.631 3.239 -1.24 -1.51", "O7 1.597 -2.051 -2.113 -1.18 -0.20", "O8 -1.603 -2.050 -2.108 -1.18 -0.22", "Zn9 1.669 1.657 -1.590 +1.26 -0.31", "Zn10 -1.666 1.658 -1.594 +1.26 -0.31", "Zn11 -1.580 3.350 1.022 +1.28 -0.42", "Zn12 1.581 3.352 1.032 +1.28 -0.42", "Zn13 -1.599 1.557 3.614 +1.27 -0.65", "Zn14 1.596 1.562 3.618 +1.27 -0.65", "Zn15 -0.007 -1.216 3.612 +1.28 -0.65", "Zn16 3.185 0.661 1.046 +1.27 -0.48", "Zn17 -3.193 0.662 1.040 +1.27 -0.49", "O18 -0.008 -1.256 5.648 -1.28 -0.49"]}, "references": {"Ag_Zn(-1)": "One Ag lies on a 4-fold site of Zn, with 4 O at 2.28 to 2.30 Å."}, "primitive_cell_Å": ["3.2354 0.0000 0.0000", "-1.6177 2.8020 0.0000", "0.0000 0.0000 5.2115"], "supercell_matrix": [[2, 4, -1], [1, -3, -1], [-4, -3, -1]], "nearest_image_Å": 12.4}, "run_times": ["r²SCAN relaxation in VASP, with core levels and a triplet's single point, 2 runs (139 to 140 atoms): 954 to 4,553 s each on 16 vCPUs (AMD EPYC).", "r²SCAN relaxation of the perfect cell in VASP, with core levels (140 atoms): 606 s on 16 vCPUs (AMD EPYC).", "r²SCAN single point in VASP, and its Bader charges in critic2, 3 runs (139 to 140 atoms): 339 to 525 s each on 16 vCPUs (AMD EPYC).", "r²SCAN single points without a core hole and with each, in VASP, from a semilocal warm-up, 3 runs (139 to 140 atoms): 548 to 2,289 s each on 16 vCPUs (AMD EPYC, Intel Xeon).", "HSE06 single point without a core hole, in VASP, from a semilocal warm-up, 2 runs (139 to 140 atoms): 999 to 1,630 s each on 16 vCPUs (Intel Xeon).", "HSE06 single point with a core hole, in VASP, from a semilocal warm-up, 2 runs (139 to 140 atoms): 1,996 to 2,167 s each on 16 vCPUs (AMD EPYC).", "PBEsol single points without a core hole and with each, in VASP, from a semilocal warm-up, 2 runs (139 to 140 atoms): 512 to 1,665 s each on 16 vCPUs (AMD EPYC).", "PBEsol single point without a core hole, in VASP, from a semilocal warm-up (140 atoms): 241 s on 16 vCPUs (AMD EPYC)."]}